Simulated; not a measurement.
{"material": "amorphous Ti₇₉Al₂₁ oxide", "family": "optical oxide films and glasses", "design": {"base": "Ti", "second": "Al", "second_percent": 21, "third": null, "third_percent": 0, "fourth": null, "fourth_percent": 0}, "nominal_atomic_percent": {"Al": 7.25, "O": 65.46, "Ti": 27.29}, "method": "One cell of this glass, which learned potentials quenched from the melt and DFT then relaxed. One cell's values scatter about the glass's. Springs kept the hot anions from pairing. So fast a quench leaves more disorder than a real glass has, and the composition may really crystallise or unmix. VASP then calculated the cells in r²SCAN+rVV10 at one k-point, without spin. A cell counts as relaxed if no force is over 0.15 eV/Å. A learned potential proposes how the ions follow a strain or a field, and directions in which it slides are pinned. That can leave one cell's modulus a fifth too high. The moduli are Voigt's averages, an upper bound. Neighbours are counted within 1.32 times the cation's usual distance to its three nearest anions, and their means are over the cations. The mean bond length averages each kind of bond's median. The formation energy is from the elements' crystals and molecules, whose runs had their own cutoff and k-meshes, with no correction. The electrons' responses are plain r²SCAN's. The spectrum is of independent electrons on a finer mesh, with the empty bands raised by HSE06's shift. Tauc's line is fitted where α is 30,000 to 200,000 per cm, and no gap is given where it ends well below the cells' lowest transitions. The index is at 633 nm, from ε∞ in a finite field, with that spectrum's dispersion.", "check_against_measurements": {"summary": "Against measurements on dense films and bulk glasses of oxides and oxynitrides, this method's mean error, and its root-mean-square error in a change, were: density 1% low and 5% (45 cases); Young's modulus 18% low and 21% (29 cases); index 1% high and 3% (34 cases); dielectric constant κ 3% low and 37% (76 cases); Tauc gap 13% low and 23% (31 cases, and 1 with no value). Over amorphous materials of all sorts, they were 1% high and 2% for 50 bond lengths, and 1% high and 13% for 53 coordination numbers. No formation energy or thermal conductivity was compared.", "properties": {"density": {"bar": "met", "least_change_taken_as_resolved": "12%"}, "Young's modulus": {"bar": "missed, with an error in a change of 21% (23% among films), against a bar of 11% and 64% for predicting no change", "least_change_taken_as_resolved": "26%"}, "refractive index": {"bar": "missed, with an error in a change of 4.1% among films, against a bar of 3.5% and 19% for predicting no change", "least_change_taken_as_resolved": "7%"}, "dielectric constant κ": {"bar": "missed, with an error in a change of 37% (45% among films), against a bar of 15% and 90% for predicting no change", "least_change_taken_as_resolved": "57%"}, "Tauc gap": {"bar": "missed, with an error in a change of 23%, against a bar of 9% and 39% for predicting no change", "least_change_taken_as_resolved": "26%"}, "mean bond length": {"bar": "missed, with an error in a change of 2.7% among films, against a bar of 2% and 22% for predicting no change", "least_change_taken_as_resolved": "4%"}, "mean coordination number": {"bar": "missed, with an error in a change of 13% (15% among films), against a bar of 10% and 69% for predicting no change", "least_change_taken_as_resolved": "17%"}}}, "atoms_in_the_cell": {"Al": 6, "O": 63, "Ti": 27}, "density_g_per_cm3": 3.732, "youngs_modulus_gpa": 152.037, "mean_coordination": 5.455, "mean_bond_length_angstrom": 1.918, "formation_energy_ev_per_atom": -3.287, "static_dielectric_constant": 24.529, "refractive_index": 2.293, "tauc_gap_ev": 4.064, "bulk_modulus_gpa": 138.57, "shear_modulus_gpa": 57.715, "electronic_dielectric_constant": 4.965, "hse06_gap_between_levels_at_gamma_ev": 4.096, "failures": [], "structure_from_the_learned_potential": {"cubic_cell_side_angstrom": 10.302, "positions_angstrom": {"Al": [[9.05, 5.019, 3.33], [1.912, 4.428, 3.785], [0.832, 6.942, 8.455], [6.991, 1.41, 8.073], [6.679, 5.841, 1.821], [6.51, 7.089, 9.462]], "O": [[2.079, 9.839, 2.821], [6.517, 5.489, 8.744], [8.801, 3.346, 4.249], [8.99, 4.592, 9.218], [0.672, 8.527, 1.419], [1.832, 3.015, 9.276], [6.68, 4.351, 0.872], [1.066, 3.06, 3.101], [7.713, 2.02, 6.585], [7.699, 10.188, 3.711], [4.473, 5.755, 6.157], [6.945, 2.855, 9.101], [10.284, 0.924, 1.696], [1.396, 8.621, 8.089], [0.173, 5.222, 4.467], [2.796, 1.376, 1.146], [9.702, 9.751, 6.657], [2.978, 8.278, 4.346], [8.397, 9.375, 0.989], [7.396, 6.98, 0.68], [3.039, 7.627, 1.651], [2.984, 0.334, 8.385], [4.168, 4.006, 8.134], [9.915, 1.14, 4.559], [5.684, 1.719, 2.713], [2.122, 6.092, 3.221], [6.462, 9.971, 6.67], [9.955, 7.08, 9.736], [4.267, 5.122, 0.094], [3.157, 9.457, 0.182], [0.52, 0.089, 9.654], [5.125, 6.598, 2.001], [5.01, 7.912, 9.78], [7.286, 5.531, 3.45], [1.904, 5.106, 0.707], [9.526, 2.307, 9.745], [4.085, 8.541, 7.218], [0.186, 8.488, 4.141], [5.334, 0.923, 8.482], [9.151, 3.847, 1.871], [9.497, 6.48, 2.347], [9.647, 4.089, 6.809], [5.586, 7.459, 4.903], [8.066, 0.144, 8.724], [4.135, 1.991, 6.401], [2.299, 4.152, 5.519], [5.656, 9.109, 2.802], [2.589, 6.776, 9.091], [3.527, 4.128, 2.779], [3.248, 1.644, 3.748], [7.843, 1.603, 1.125], [7.427, 5.378, 6.255], [7.642, 7.6, 8.202], [2.015, 6.739, 6.251], [1.188, 5.074, 8.153], [0.273, 1.837, 7.296], [9.841, 6.638, 7.124], [4.675, 10.084, 5.079], [5.407, 3.872, 5.013], [4.683, 2.555, 0.298], [7.964, 8.449, 5.45], [5.436, 10.24, 0.687], [2.147, 0.119, 6.044]], "Ti": [[5.532, 4.033, 9.484], [3.678, 7.389, 5.812], [3.211, 8.428, 8.88], [9.094, 0.469, 0.055], [4.367, 0.348, 6.955], [8.364, 5.635, 7.791], [9.296, 7.61, 0.981], [6.147, 5.536, 5.06], [9.324, 9.632, 4.754], [8.0, 9.119, 7.262], [3.99, 2.384, 2.303], [0.206, 3.303, 8.52], [6.699, 0.413, 2.093], [4.149, 0.906, 10.015], [8.227, 3.413, 0.311], [1.54, 7.895, 2.998], [9.85, 2.289, 2.928], [4.668, 8.41, 1.322], [2.929, 10.281, 4.413], [4.02, 3.835, 6.22], [1.484, 10.291, 1.085], [6.285, 9.14, 4.677], [3.33, 5.743, 1.678], [9.211, 2.476, 5.849], [0.737, 5.428, 6.168], [1.13, 0.115, 7.646], [2.628, 4.682, 9.4]]}}, "structure_relaxed_by_dft": {"cubic_cell_side_angstrom": 10.309, "positions_angstrom": {"Al": [[9.043, 4.985, 3.331], [1.914, 4.448, 3.801], [0.838, 6.948, 8.447], [7.006, 1.421, 8.097], [6.699, 5.852, 1.818], [6.518, 7.112, 9.461]], "O": [[2.113, 9.849, 2.81], [6.516, 5.51, 8.747], [8.838, 3.329, 4.26], [8.996, 4.604, 9.233], [0.666, 8.543, 1.438], [1.82, 3.035, 9.3], [6.697, 4.37, 0.856], [1.093, 3.069, 3.11], [7.743, 1.976, 6.597], [7.698, 10.207, 3.728], [4.443, 5.757, 6.142], [6.943, 2.874, 9.094], [10.3, 0.936, 1.674], [1.416, 8.622, 8.092], [0.165, 5.232, 4.459], [2.804, 1.381, 1.135], [9.71, 9.765, 6.662], [2.986, 8.297, 4.354], [8.427, 9.371, 0.997], [7.384, 7.014, 0.679], [3.049, 7.633, 1.648], [2.993, 0.331, 8.396], [4.178, 4.016, 8.145], [9.951, 1.127, 4.564], [5.688, 1.747, 2.7], [2.141, 6.112, 3.24], [6.45, 9.953, 6.669], [9.978, 7.107, 9.74], [4.256, 5.122, 0.11], [3.161, 9.47, 0.184], [0.526, 0.089, 9.647], [5.134, 6.6, 2.012], [5.01, 7.919, 9.788], [7.276, 5.499, 3.452], [1.894, 5.125, 0.727], [9.513, 2.298, 9.72], [4.084, 8.55, 7.226], [0.182, 8.485, 4.129], [5.349, 0.916, 8.487], [9.154, 3.797, 1.876], [9.46, 6.434, 2.319], [9.637, 4.084, 6.813], [5.588, 7.465, 4.914], [8.064, 0.136, 8.73], [4.096, 1.982, 6.418], [2.28, 4.16, 5.537], [5.666, 9.117, 2.807], [2.586, 6.774, 9.11], [3.529, 4.143, 2.796], [3.267, 1.65, 3.738], [7.823, 1.578, 1.077], [7.417, 5.406, 6.251], [7.654, 7.611, 8.206], [1.993, 6.759, 6.261], [1.18, 5.082, 8.158], [0.309, 1.846, 7.286], [9.838, 6.638, 7.137], [4.684, 10.104, 5.071], [5.409, 3.861, 5.051], [4.686, 2.561, 0.282], [7.978, 8.454, 5.452], [5.444, 10.242, 0.688], [2.153, 0.101, 6.053]], "Ti": [[5.521, 4.044, 9.498], [3.668, 7.397, 5.82], [3.21, 8.432, 8.894], [9.095, 0.452, 0.046], [4.389, 0.331, 6.958], [8.342, 5.636, 7.802], [9.311, 7.606, 0.983], [6.131, 5.54, 5.057], [9.332, 9.636, 4.76], [8.001, 9.129, 7.262], [3.988, 2.403, 2.287], [0.205, 3.311, 8.527], [6.695, 0.427, 2.101], [4.158, 0.902, 10.017], [8.232, 3.404, 0.3], [1.57, 7.925, 3.009], [9.897, 2.276, 2.938], [4.69, 8.419, 1.328], [2.941, 10.306, 4.418], [4.006, 3.821, 6.239], [1.492, 10.294, 1.072], [6.301, 9.147, 4.688], [3.345, 5.764, 1.703], [9.24, 2.458, 5.866], [0.713, 5.445, 6.165], [1.141, 0.118, 7.652], [2.613, 4.713, 9.435]]}}, "run_times": ["melt and quench on the learned potential PET-MAD-S 1.6 (with VASP's single points, to correct its pressure), 6 runs (96 to 104 atoms): 3,726 to 5,512 s each on 4 vCPUs (AMD EPYC, Intel Xeon).", "r²SCAN+rVV10 relaxation in VASP, 6 runs (96 to 104 atoms): 433 to 5,343 s each on 16 vCPUs (AMD EPYC, Intel Xeon).", "r²SCAN response to a field in VASP, 4 runs (96 to 101 atoms): 851 to 1,920 s each on 16 vCPUs (AMD EPYC, Intel Xeon).", "r²SCAN+rVV10 force constants in VASP, 4 runs (96 to 101 atoms): 756 to 1,963 s each on 16 vCPUs (AMD EPYC).", "r²SCAN+rVV10 elastic constants in VASP, 6 runs (96 to 104 atoms): 1,155 to 2,435 s each on 16 vCPUs (AMD EPYC, Intel Xeon).", "HSE06 levels in VASP, 4 runs (96 to 101 atoms): 194 to 275 s each on 16 vCPUs (AMD EPYC).", "r²SCAN optical spectrum in VASP, 4 runs (96 to 101 atoms): 435 to 1,121 s each on 16 vCPUs (AMD EPYC, Intel Xeon)."]}